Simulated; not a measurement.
{"series": "added H (1/2 for each (1×1) cell), on bare B2 (110) faces of the class: metal", "what_changes": "the material, and with it the slab's cell and thickness", "about": "These values are gathered from the members' own records, and the series may have further members that aren't given here. A pair of members is compared in the methods that have both. The methods disagree on it if two put it in opposite orders, each by more than any stated margin, and it's otherwise too close to tell if one is within that margin. Signs are counted likewise. A percentage is null where the mean size is within the margin. Agreement between methods doesn't show that they're right.", "quantities": [{"quantity": "the mean energy of 1/2 H₂(g) → H(surface), in eV", "methods_and_checks": ["r²SCAN+rVV10, on the lowest structures that a search on learned potentials and DFT's relaxations found. A mean or a change counts from the starting surface. RPBE and rev-vdW-DF2 are single points on the r²SCAN+rVV10 structures and lattice, and of those only rev-vdW-DF2 has dispersion. The cell keeps the untreated lattice, so a modified layer can be strained. Energies have no zero-point, thermal or spin–orbit terms, and none is a barrier. Against measurements, r²SCAN+rVV10 overbound atoms on metals by a mean 12% of their bonds (28% for halogens), where RPBE erred by 5%, and its shifts of levels were off by 38%. Both missed our marks."], "members": [{"member": "bare NiAl(110), at 4.3 per nm²", "note": "The added atoms lie on the surface, and break none of its back bonds.", "r²SCAN+rVV10": -0.44, "RPBE": -0.17, "rev-vdW-DF2": -0.3}, {"member": "bare RuAl(110), at 4.0 per nm²", "note": "The added atoms lie on the surface, and break none of its back bonds. Its own record lists a doubt.", "r²SCAN+rVV10": -0.82, "RPBE": -0.55, "rev-vdW-DF2": -0.68}], "agreement": {"margin": 0.03, "all methods": {"on_each_member's_sign": {"agree": 2, "disagree": 0}, "on_each_pair's_order": {"agree": 1, "disagree": 0}}, "RPBE against r²SCAN+rVV10": {"on_each_member's_sign": {"agree": 2, "disagree": 0}, "on_each_pair's_order": {"agree": 1, "disagree": 0}, "mean_difference": 0.27, "mean_absolute_difference_as_percent_of_the_mean_size": 42.9, "mean_absolute_difference_in_changes_between_members_as_percent_of_their_mean_size": 0.0}, "rev-vdW-DF2 against r²SCAN+rVV10": {"on_each_member's_sign": {"agree": 2, "disagree": 0}, "on_each_pair's_order": {"agree": 1, "disagree": 0}, "mean_difference": 0.14, "mean_absolute_difference_as_percent_of_the_mean_size": 22.2, "mean_absolute_difference_in_changes_between_members_as_percent_of_their_mean_size": 0.0}}}, {"quantity": "the change of the work function, in eV", "methods_and_checks": ["r²SCAN+rVV10, on the lowest structures that a search on learned potentials and DFT's relaxations found. A mean or a change counts from the starting surface. RPBE and rev-vdW-DF2 are single points on the r²SCAN+rVV10 structures and lattice, and of those only rev-vdW-DF2 has dispersion. The cell keeps the untreated lattice, so a modified layer can be strained. Energies have no zero-point, thermal or spin–orbit terms, and none is a barrier. Against measurements, r²SCAN+rVV10 overbound atoms on metals by a mean 12% of their bonds (28% for halogens), where RPBE erred by 5%, and its shifts of levels were off by 38%. Both missed our marks."], "members": [{"member": "bare NiAl(110), at 4.3 per nm²", "r²SCAN+rVV10": -0.24, "RPBE": -0.21, "rev-vdW-DF2": -0.2}, {"member": "bare RuAl(110), at 4.0 per nm²", "note": "Its own record lists a doubt.", "r²SCAN+rVV10": -0.02, "RPBE": 0.01, "rev-vdW-DF2": 0.02}], "agreement": {"margin": 0.03, "all methods": {"on_each_member's_sign": {"agree": 1, "disagree": 0, "too_close_to_tell": 1}, "on_each_pair's_order": {"agree": 1, "disagree": 0}}, "RPBE against r²SCAN+rVV10": {"on_each_member's_sign": {"agree": 1, "disagree": 0, "too_close_to_tell": 1}, "on_each_pair's_order": {"agree": 1, "disagree": 0}, "mean_difference": 0.03, "mean_absolute_difference_as_percent_of_the_mean_size": 23.1, "mean_absolute_difference_in_changes_between_members_as_percent_of_their_mean_size": 0.0}, "rev-vdW-DF2 against r²SCAN+rVV10": {"on_each_member's_sign": {"agree": 1, "disagree": 0, "too_close_to_tell": 1}, "on_each_pair's_order": {"agree": 1, "disagree": 0}, "mean_difference": 0.04, "mean_absolute_difference_as_percent_of_the_mean_size": 30.8, "mean_absolute_difference_in_changes_between_members_as_percent_of_their_mean_size": 0.0}}}]}